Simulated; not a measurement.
{"material": "P4/nmm CuMnAs(100) on Imm2 Cu₂SnTe₃(101)", "family": "joints between two conductors", "design": {"substrate": "Cu2SnTe3", "film": "CuMnAs", "fit": 1}, "method": "One abrupt interface between two stoichiometric slabs in vacuum, at 0 K, with the film strained to the substrate. Indices are on the axes of each space group's standard setting. Each crystal was relaxed beforehand in r²SCAN+rVV10 in VASP. The learned potential PET-MAD ranked its faces and endings, and with D3 chose the arrangement, and but for magnetic metals and some other magnets set the film's thinning and inner displacements and each slab's far face, which DFT holds as they are. r²SCAN+rVV10 in our DFT code (PAW, 480 eV, dipole correction) relaxed up to 6 Å on each side of the interface, and the same atoms of each slab alone, for up to three pairs of endings. The values are those of the pair with the highest work of separation less the cost of its two cuts, which is the potential's less what the bare slabs gain in DFT.", "check_against_measurements": {"summary": "The works were compared with published values for 30 pairs. The 6 pairs of solid elements, whose values rest on estimated surface energies, were 0.27 J/m² off (root mean square), but the 24 of a metal on a carbide, nitride or boride, mostly measured as liquid drops and then raised by 28% (the median by which the solid metals' calculated surface energies exceed their liquids' measured surface tensions), were 1.3 J/m² too high on average, and their differences hardly beat predicting none (1.15 against 1.26 J/m²). The work functions of 41 faces, nearly all of elements, were 0.31 eV off, and 0.11 eV too low on average. Works between other compounds, and the distance, are unchecked. About a fifth of the library was added after this comparison: most of its magnets, ordered alloys and semimetals, every crystal of over 24 atoms, and those with Pr, Nd or a noble gas.", "properties": {"work of separation": {"bar": "missed, with an error in a change of 1.18 J/m², against a bar of 0.45 and 1.44 for predicting no change", "least_change_taken_as_resolved": "1.45 J/m²"}, "contact potential": {"bar": "missed, with an error in a change of 0.41 eV, against a bar of 0.30 and 0.82 for predicting no change", "least_change_taken_as_resolved": "0.45 eV"}}}, "warnings": ["r²SCAN often makes a magnetic metal's moments too large, as it may CuMnAs's.", "Nothing tests how far the two crystals would react in time, or whether this interface could be grown. Other faces, endings or oxygen contents can give very different values."], "caution": "Some of these results are doubtful; see the notes after them.", "substrate": {"formula": "Cu2SnTe3", "space_group": "Imm2", "lattice_lengths_A": [4.349, 12.919, 6.039], "face": "(101)", "cells_in_the_ending": 1, "outer_planes_before_relaxing": "Cu₂Sn, Te₃ at 0.9 Å", "on_the_relaxed_bare_face": "each element's outermost atom lies at a depth of 0.0 Å for Sn, 1.3 Å for Cu and 1.3 Å for Te", "bare_work_function_eV": 4.43}, "film": {"formula": "CuMnAs", "space_group": "P4/nmm", "lattice_lengths_A": [3.777, 3.777, 6.269], "face": "(100)", "cells_in_the_ending": 1, "outer_planes_before_relaxing": "CuMnAs, CuMnAs at 1.9 Å", "on_the_relaxed_bare_face": "each element's outermost atom lies at a depth of 0.0 Å for As, 0.3 Å for Cu and 0.3 Å for Mn", "space_group_note": "The group is that without the spins. The cell was relaxed in a magnetic order of lower symmetry.", "note": "The lattice lengths are the unstrained crystal's, and the bare levels the strained film's.", "bare_work_function_eV": 4.21}, "fit": "2 cells of CuMnAs(100) on 1 of Cu₂SnTe₃(101), with [01-1] along [10-1], in 48.1 Å² and 66 atoms; the film is strained by +2.9% and −1.3% in the plane and −0.9% along its normal", "values": {"work_of_separation_J_per_m2": 1.27, "shortest_distance_across_A": 2.46, "contact_potential_eV": -0.22}, "standard_errors": {}, "definitions": {"work_of_separation_J_per_m2": "The energy to part the interface into two relaxed slabs, with the film still strained.", "shortest_distance_across_A": "The shortest distance between an atom of the substrate and one of the film.", "contact_potential_eV": "The film's work function less the substrate's, on the bare faces that join."}, "search": ["the learned potential PET-MAD, with D3's dispersion, relaxed 32 placings, and has a work of separation of 2.08 J/m² for this one", "Cu₂SnTe₃ ends, before relaxing and in one cell of its face, in Cu₂Sn, Te₃ at 0.9 Å", "CuMnAs ends, before relaxing and in one cell of its face, in CuMnAs, CuMnAs at 1.9 Å", "the potential has no spin, and was given Ti in place of Mn", "in the search, magnetic CuMnAs kept its bulk's structure throughout"], "other_endings": [], "bonding": "shortest distance across 2.46 Å (As–Cu, the film's atom first); contacts within 1.17 times their covalent radii and 0.7 Å of both atoms' shortest: As–Cu 6.2 per nm² at 2.46–2.50 Å, Cu–Cu 6.2 per nm² at 2.50–2.88 Å, Cu–Te 4.2 per nm² at 2.60–2.77 Å, Mn–Te 8.3 per nm² at 2.71–3.00 Å, Mn–Cu 6.2 per nm² at 2.79–2.91 Å", "magnetism": ["bulk CuMnAs is antiferromagnetic, with 4.0 µB on Mn, which came lowest from 8 collinear starts in VASP's r²SCAN before it was relaxed, by 18 meV for each magnetic atom; longer and non-collinear orders weren't tried, and the real crystal's may differ", "in our DFT code's spheres, which differ from VASP's, its magnetic atoms nearest the interface have 3.9 to 4.0 µB on Mn, against 4.1 µB on Mn at the bare face; inside the slab they have 4.0 µB on Mn", "CuMnAs's cells are counted as magnetic ones, and its slab's moments needn't cancel", "with spins started as in the bulk, the joined cell has −9.6 µB, and its parts −10.0"], "moments_of_the_structures_atoms_bohr_magnetons": [0.0, 0.0, 0.0, -0.0, 0.0, 0.0, 0.0, 0.0, -0.0, 0.0, 0.0, 0.0, 0.01, 0.0, 0.0, 0.0, 0.0, 0.01, 0.03, -0.0, 0.04, -0.0, -0.02, 0.0, -4.18, -0.01, -0.06, 3.92, -0.01, -0.0, -3.97, -0.01, -0.01, 3.97, -0.01, 0.0, -3.95, -0.0, -0.01, 3.92, -0.01, 0.01, -3.99, -0.02, -0.02, -4.18, -0.01, -0.06, 3.91, -0.0, -0.0, -3.97, -0.0, -0.02, 3.96, -0.0, -0.0, -3.96, -0.0, -0.01, 3.91, -0.01, 0.0, -3.93, -0.02, -0.03], "structure": {"cell_A": [[7.442, 0.0, 0.0], [-3.721, 6.46, 0.0], [0.0, 0.0, 38.4]], "symbols": "Te Te Te Sn Cu Cu Te Te Te Sn Cu Cu Te Te Te Sn Cu Cu Te Te Te Sn Cu Cu Mn Cu As Mn Cu As Mn Cu As Mn Cu As Mn Cu As Mn Cu As Mn Cu As Mn Cu As Mn Cu As Mn Cu As Mn Cu As Mn Cu As Mn Cu As Mn Cu As", "substrate_atoms": 24, "positions_from_the_learned_potential_A": [[3.77, 2.29, 6.63], [0.05, 4.16, 6.63], [3.51, 6.46, 6.64], [-1.28, 6.46, 7.4], [2.45, 4.3, 7.54], [6.17, 2.16, 7.54], [-1.17, 2.32, 10.11], [2.55, 4.14, 10.11], [2.29, 0.0, 10.3], [1.31, 6.46, 10.98], [4.9, 4.26, 11.08], [1.18, 2.2, 11.08], [1.37, 2.33, 13.63], [-2.36, 4.13, 13.63], [5.02, 0.06, 13.84], [0.31, 0.02, 14.91], [0.06, 4.37, 14.12], [3.74, 2.18, 14.45], [3.51, 1.47, 16.92], [0.11, 2.78, 18.44], [2.37, 5.6, 18.57], [-1.89, 5.57, 17.44], [2.15, 1.39, 19.15], [5.25, 1.63, 18.77], [-0.23, 0.65, 31.77], [4.38, 0.13, 31.77], [-1.74, 5.83, 31.77], [4.35, 4.46, 29.9], [5.31, 1.74, 29.9], [2.14, 5.74, 29.9], [-0.23, 0.65, 28.03], [4.38, 0.13, 28.03], [-1.74, 5.83, 28.03], [4.35, 4.46, 26.16], [5.31, 1.74, 26.16], [2.14, 5.74, 26.16], [-0.23, 0.65, 24.28], [4.38, 0.13, 24.28], [-1.74, 5.83, 24.28], [4.35, 4.46, 22.41], [5.31, 1.74, 22.41], [2.14, 5.74, 22.41], [-0.23, 0.65, 20.54], [4.38, 0.13, 20.54], [-1.74, 5.83, 20.54], [1.63, 3.88, 31.77], [-1.2, 3.36, 31.77], [3.84, 2.6, 31.77], [2.49, 1.23, 29.9], [-0.27, 4.97, 29.9], [0.27, 2.51, 29.9], [1.63, 3.88, 28.03], [-1.2, 3.36, 28.03], [3.84, 2.6, 28.03], [2.49, 1.23, 26.16], [-0.27, 4.97, 26.16], [0.27, 2.51, 26.16], [1.63, 3.88, 24.28], [-1.2, 3.36, 24.28], [3.84, 2.6, 24.28], [2.49, 1.23, 22.41], [-0.27, 4.97, 22.41], [0.27, 2.51, 22.41], [1.63, 3.88, 20.54], [-1.2, 3.36, 20.54], [3.84, 2.6, 20.54]], "relaxed_positions_A": [[3.77, 2.29, 6.63], [0.05, 4.16, 6.63], [3.51, 6.46, 6.64], [-1.28, 6.46, 7.4], [2.45, 4.3, 7.54], [6.17, 2.16, 7.54], [-1.17, 2.32, 10.11], [2.55, 4.14, 10.11], [2.29, 0.0, 10.3], [1.31, 6.46, 10.98], [4.9, 4.26, 11.08], [1.18, 2.2, 11.08], [1.37, 2.33, 13.63], [-2.36, 4.13, 13.63], [5.01, 0.06, 13.84], [0.3, 0.01, 14.92], [0.06, 4.37, 14.11], [3.73, 2.2, 14.47], [3.56, 1.48, 16.91], [0.12, 2.75, 18.41], [2.32, 5.6, 18.62], [-1.83, 5.56, 17.44], [2.22, 1.37, 19.15], [5.26, 1.63, 18.83], [-0.23, 0.65, 31.76], [4.38, 0.13, 31.76], [-1.74, 5.83, 31.76], [4.35, 4.46, 29.88], [5.31, 1.74, 29.88], [2.14, 5.74, 29.88], [-0.23, 0.65, 28.01], [4.38, 0.13, 28.01], [-1.74, 5.83, 28.01], [4.35, 4.46, 26.14], [5.31, 1.74, 26.14], [2.14, 5.74, 26.14], [-0.22, 0.64, 24.28], [4.38, 0.13, 24.27], [-1.74, 5.83, 24.27], [4.34, 4.48, 22.37], [5.3, 1.73, 22.41], [2.15, 5.73, 22.44], [-0.19, 0.66, 20.54], [4.36, 0.1, 20.6], [-1.72, 5.8, 20.51], [1.63, 3.88, 31.76], [-1.2, 3.36, 31.76], [3.84, 2.6, 31.76], [2.49, 1.23, 29.88], [-0.27, 4.97, 29.88], [0.28, 2.51, 29.88], [1.63, 3.88, 28.01], [-1.2, 3.36, 28.01], [3.84, 2.6, 28.01], [2.49, 1.23, 26.14], [-0.27, 4.97, 26.14], [0.28, 2.51, 26.14], [1.64, 3.87, 24.28], [-1.21, 3.37, 24.26], [3.83, 2.6, 24.29], [2.47, 1.23, 22.34], [-0.26, 4.98, 22.39], [0.26, 2.51, 22.42], [1.6, 3.85, 20.55], [-1.25, 3.38, 20.53], [3.85, 2.62, 20.59]], "largest_force_eV_per_A": 0.078}, "notes_on_the_results": {"warnings": ["Cu₂SnTe₃ has few states at its Fermi level, which its faces, strain or doping can therefore move, and it's calculated without spin–orbit coupling.", "The joined cell has rearranged, moving an atom of Cu in Cu₂SnTe₃ by 3.1 Å, and another search could end elsewhere.", "The crystals have begun to react or mix, and the values include that. These atoms have lost at least half of their shortest bonds to their own crystal, and are bonded to the other: 1 Te of Cu₂SnTe₃ (from Cu to Cu) and 1 Te of Cu₂SnTe₃ (from Sn to Mn).", "In the joined cell, through much of the slab of Cu₂SnTe₃, some distances between neighbours have changed by about 0.4 Å beyond any strain, so it may no longer have the structure that is named."]}, "run_times": ["structure search with the learned potential PET-MAD and D3 (66 atoms): 181 s on 16 vCPUs (AMD EPYC).", "r²SCAN+rVV10 relaxation of a slab in our DFT code, 3 runs (24 to 66 atoms): 45 to 1,717 s each on 16 vCPUs (AMD EPYC, Intel Xeon).", "r²SCAN+rVV10 single point of a slab in our DFT code (66 atoms): 504 s on 60 vCPUs (Intel Xeon).", "r²SCAN+rVV10 single point of a slab in our DFT code, 2 runs (24 to 42 atoms): 104 to 265 s each on 16 vCPUs (Intel Xeon)."]}